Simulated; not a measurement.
{"formula": "Cu2NiSiO5", "space_group": "C2/m", "property": "effective masses", "method": {"name": "r²SCAN+U without spin–orbit coupling or phonons, as the bare bands' conductivity masses, averaged over each edge's carriers at 300 K", "program": "The DFT code and BoltzTraP2 26.3.1"}, "notes": ["A carrier's mass is the harmonic mean over directions.", "The distance to the next band is the least at one k-point, among the states within 0.1 eV of the edge.", "The moments are held in their order, which a real crystal may have lost at 300 K. Another order, even of nearly the same energy, can halve or double a heavy mass.", "These masses can depend strongly on the U, and with the same U two codes differed by a quarter in one of our tests. Real carriers in such a crystal may hop as small polarons, which are left out.", "The remaining notes are on the crystal's structure and ground state.", "r²SCAN binds monovalent Cu in oxides too weakly against divalent Cu and the metal, by about 0.1 eV for each Cu atom in our test against measurement. So it makes Cu₂O unstable against CuO and Cu, though the real one is stable.", "r²SCAN+U can choose the wrong magnetic order, or give one to a crystal that really has none."], "caution": "Some of these results are doubtful; see the notes after them.", "structure": {"cell": {"a": 9.343, "b": 6.249, "c": 7.91, "beta": 118.78}, "sites": [["Cu", "4e", 0.25, 0.25, 0], ["Cu", "4i", 0.1122, 0, 0.1997], ["Ni", "4h", 0, 0.2624, 0.5], ["Si", "4i", 0.2719, 0, 0.648], ["O", "4i", 0.1048, 0, 0.4335], ["O", "4i", 0.1288, 0, 0.9702], ["O", "4i", 0.4353, 0, 0.6276], ["O", "8j", 0.2433, 0.2174, 0.7447]], "relaxed_in": "r²SCAN+U (U = 2.4 eV on Ni)", "starting_structure": "a calculated one from the Open Quantum Materials Database"}, "values": {"electron_mass_mₑ": 14, "electron_masses_by_direction_mₑ": {"at 10° from a": 10, "at 10° from the normal to the ab plane": 13, "along b": 35}, "electron_density_of_states_mass_mₑ": 9.9, "effective_density_of_conduction_states_at_300_K_per_cm3": 7.8e+20, "distance_to_the_next_conduction_band_of_its_spin_eV": 0.02, "hole_mass_mₑ": 4.7, "hole_masses_by_direction_mₑ": {"along b": 3.0, "at 22° from the normal to the bc plane": 5.5, "at 22° from c": 7.8}, "hole_density_of_states_mass_mₑ": 5.7, "effective_density_of_valence_states_at_300_K_per_cm3": 3.4e+20, "distance_to_the_next_valence_band_of_its_spin_eV": 0.0}, "ground_state": {"method": "r²SCAN+U", "program": "dft", "energy_above_hull_meV_per_atom": 42, "magnetic_order": "antiferromagnetic"}, "notes_on_the_results": {"notes": ["The gap of these bands, 1.15 eV, is well under HSE06's, 3.55, but HSE06 can overstate the gaps of such compounds, so either may be the nearer.", "The magnetic cell is twice as large as the crystal's primitive cell. That folds the bands, so the next band can be the same one, brought from another wavevector.", "The remaining notes are on the crystal's structure and ground state.", "In its magnetic order, a distortion shifts atoms by up to 0.02 Å, which is averaged out in the structure that is given.", "The crystal has moments on Cu, which has no U, and in our tests on such compounds the gap in r²SCAN+U was typically a third of HSE06's."], "on_the_method": {"known_error": "We have no test on magnets or on bands as narrow as its electrons' and holes', whose masses depend strongly on the functional and the U, and whose real carriers often hop as small polarons."}}, "run_times": {"this_property": ["r²SCAN+U single point with band energies, 9 runs (36 atoms, 96 k-points, spin-polarised): from 41 s (bands at 1 k-point) to 2.8 min (bands at 160 k-points) on 16 vCPUs (AMD EPYC), summing to 19 min.", "BoltzTraP2, band interpolation and Boltzmann transport (36 atoms, 18 bands, 346 irreducible k-points): 7 s on 4 vCPUs (Intel Xeon).", "Together these used 5.2 vCPU-hours."]}}